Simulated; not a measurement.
{"formula": "Pt2CrAl", "space_group": "P4/mmm", "property": "plasma frequency and Fermi velocity", "method": {"name": "r²SCAN", "program": "The DFT code and BoltzTraP2 26.3.1", "known_error": "In our tests on 28 metals, its plasma frequencies missed the measured ones by 13% in the median and were mostly too high, most of all in the magnets Fe and FeSn, at 1.7 and 2.6 times the measured."}, "notes": ["BoltzTraP2 interpolated the bands from 2844 irreducible k-points. The sums over the Fermi surface are at 300 K, without spin–orbit coupling. The plasma frequency is Drude's, unscreened. All electrons are taken to have one mean free path λ, which isn't calculated. Correlations that make electrons heavier are left out.", "These are the figures of the magnetic order that is given, and can change much with that order.", "The remaining notes are on the crystal's structure and ground state.", "r²SCAN puts the magnetic metals Cr, Fe and Co too low in energy beside many of their compounds, so one that has been made can seem unstable, most of all where that element is among its competing phases.", "r²SCAN can give a metal moments that are too large, or that the real one lacks, and can choose the wrong order."], "caution": "The crystal's structure or ground state is in some doubt; see the notes after the results.", "values": {"plasma_frequency_eV": 1.57, "rms_fermi_velocity_1e5_m_per_s": 2.31, "resistivity_times_mean_free_path_1e-16_ohm_m2": 54.3, "lowest_plasma_frequency_eV": 1.54, "highest_plasma_frequency_eV": 1.61, "resistivity_times_mean_free_path_along_best_axis_1e-16_ohm_m2": 53.6, "resistivity_times_mean_free_path_along_worst_axis_1e-16_ohm_m2": 55.7}, "structure": {"cell": {"a": 4, "c": 3.656}, "sites": [["Pt", "2e", 0, 0.5, 0.5], ["Cr", "1a", 0, 0, 0], ["Al", "1c", 0.5, 0.5, 0]], "relaxed_in": "r²SCAN", "starting_structure": "a calculated one from the Alexandria database"}, "ground_state": {"method": "r²SCAN", "program": "dft", "energy_above_hull_meV_per_atom": 61, "magnetic_order": "antiferromagnetic"}, "notes_on_the_results": {"notes": ["The plasma frequency is 1.54 eV in the ab plane and 1.61 along c, with a root mean square of 1.57. On their own k-mesh, these sums have 0.26 states per eV and atom at the Fermi level.", "The resistivity times λ is 53.6 × 10⁻¹⁶ Ω m² in the ab plane and 55.7 along c, with a harmonic mean of 54.3.", "The remaining notes are on the crystal's structure and ground state.", "Another structure of this formula, one built by analogy with a form of Pt₂MnAl, in space group I4/mmm, lies 36 meV per atom below the crystal.", "Against the structure on which the magnetic orders were first compared, the lowest one's relaxation strains the crystal by up to 1.7%."]}, "run_times": {"this_property": ["r²SCAN single point with band energies, 13 runs (8 atoms, 2,000 k-points, spin-polarised): from 13 s (bands at 75 k-points) to 56 s (bands at 711 k-points) on 16 vCPUs (Intel Xeon), summing to 7.8 min.", "BoltzTraP2, band interpolation and Boltzmann transport, 5 runs (8 atoms): from 6 s (14 bands, 163 irreducible k-points) to 91 s (14 bands, 2,844 irreducible k-points) on 4 vCPUs (AMD EPYC), summing to 2.2 min.", "Together these used 2.2 vCPU-hours."]}}